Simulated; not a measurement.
{"layers_of": "acac", "formula": "C5H7O2", "series": "Only the coverage changes.", "abbreviations": {"acac": "acetylacetonate, C5H7O2"}, "face": "Mo(321)", "about": "Part of a network of reactions for the thermal atomic layer deposition of Mo on itself. The slab was cut from the crystal at rev-vdW-DF2's lattice (a = 3.149 Å), and is 8.2 Å thick, with its lowest 45% of atoms held. It has narrow (110) terraces, between close-packed steps. In rev-vdW-DF2's tests of this slab with Cl, CO and an adatom, a finer k-mesh than the energies' moved an energy of adsorption by up to 0.02 eV (0.9%), a wider cell (where the site was the same) by 0.010 eV (0.5%), and more held layers by 0.007 eV (0.4%), where the percentages are of those energies' mean size.", "method": "Plane-wave PAW DFT in our DFT code. rev-vdW-DF2 made the structures and vibrations, from starts that learned potentials proposed, and r²SCAN+rVV10, optB88-vdW and RPBE are single points on those structures. optB88-vdW is close kin to rev-vdW-DF2, so their agreement shows little. RPBE has no dispersion, so it binds large fragments too weakly, to the slab and to each other. A star marks what is adsorbed. Energies are electronic, with no zero-point energy unless they say so. PET-MAD ran with D3 dispersion. The slab is Mo99, with its lowest 45 atoms held, in a cell of 1.67 nm² by 30 Å, with a dipole correction. Its k-mesh is 2×2 shifted for structures and 2×2 shifted for energies, which are extrapolated from a Gaussian smearing of 0.2 eV. Each energy had a search for lower electronic states. rev-vdW-DF2's also tested for a magnet, and the other methods have spin only where it found one. Each layer is the lowest that was found with every copy whole and touching the slab, and with no atom of the slab over about 1.8 Å from its site. It has to repeat with the cell, so an order that doesn't fit is missed. Copies may not come within bonding distance, of about 1.25 single bonds, except by metal, Si or B atoms, or as bare P. Nothing here tests a layer against breaking up, or against a compound of the film. The cell holds only a few copies, and some counts can't pack evenly in it. So where the binding jumps, and by how much, depends on the cell as well as on the ligand. ", "known_errors": ["Against 9 binding energies of H, O and small molecules on Ru, Rh and Ir, derived from measurements, the mean absolute error was 0.33 eV (29% of the mean size) in rev-vdW-DF2, 0.49 (43%) in r²SCAN+rVV10, 0.33 (29%) in optB88-vdW and 0.29 (25%) in RPBE. In rev-vdW-DF2, all of them were too strong. RPBE's error is mostly that of NH₃ and two alkanes, which it binds too weakly or not at all. In rev-vdW-DF2, 7 differences between them of over 0.2 eV (0.61 on average) were 25% off, and 100% had the right sign. So rev-vdW-DF2 missed our pass mark (0.2 eV and 25%, with differences under 50% off and 85% right in sign). Trends between faces are barely tested. No measured case had a halogen, a precursor or a large ligand, or was on Mo or a compound.", "Against the 7 densest layers seen in vacuum on Ru and Rh, the mean absolute error was 0.10 of a layer (17% of the mean size) in rev-vdW-DF2, 0.14 (23%) in r²SCAN+rVV10, 0.10 (17%) in optB88-vdW and 0.08 (14%) in RPBE. Ours end where one more molecule binds by under 30 kT, partly at assumed temperatures, and Cl's and Br's were 56% and 31% too dense in rev-vdW-DF2, though slow sticking may limit the measured ones. Against 2 measured falls of binding with coverage on Ru, the mean absolute error was 0.18 eV (41% of the mean size) in rev-vdW-DF2, 0.15 (34%) in r²SCAN+rVV10, 0.18 (40%) in optB88-vdW and 0.07 (16%) in RPBE. So rev-vdW-DF2 met our pass mark (20% in the layers, and 0.2 eV and 50% in the falls). No measured case was of a large ligand, or on Mo or a compound.", "For 42 random fragments and faces, a search twice as long from another seed differed by 0.010 eV a copy on average over 216 counts (4% of their mean change with coverage), and 0.24 at worst, where no atom of the slab had moved by over 0.8 Å. Where one had, it was 0.037 eV a copy on average over 69 counts (11% of their mean change with coverage), and 0.23 at worst.", "In 54 random cases with no spin in the narrower cells, VASP's r²SCAN+rVV10 gave the changes in a copy's mean energy with coverage within 0.011 eV of this program's on average (2.4% of their mean size), and 0.05 eV at worst."], "search": "At each count the learned potential PET-MAD began 48 to 96 relaxations, of ordered and random arrangements and of changes to the lowest. Another learned potential also ranked the lowest, with short anneals. DFT relaxed up to 4 of each count, and a lower one may exist.", "reaction": "5 CH4(g) + 2 H2O(g) → acac* + 8.5 H2(g)", "how_to_read": "A further copy's energy is the mean for those added since the row before. Structures have z from the clean slab's highest atom, and leave out H. Distances between copies leave out H.", "clean_face_in_rev-vdW-DF2": {"sides_Å": [[13.63, 0.0], [-6.0, 12.24]], "repeats_of_its_smallest_cell": 9, "work_function_eV": 4.46, "highest_atoms_Å": "Mo -0.88 3.43 -2.32; Mo 1.48 4.79 -2.32; Mo -2.70 10.23 -2.32; Mo 3.84 6.15 -2.32; Mo -0.34 11.59 -2.32; Mo 6.21 7.51 -2.32; Mo 8.02 0.71 -2.32; Mo 8.57 8.87 -2.32; Mo 10.39 2.07 -2.32; Mo 10.74 5.07 -1.45; Mo -0.53 6.43 -1.45; Mo -4.72 11.87 -1.45; Mo 1.83 7.79 -1.45; Mo 3.65 0.98 -1.45; Mo 4.19 9.15 -1.45; Mo 6.01 2.35 -1.45; Mo 6.55 10.51 -1.45; Mo 8.37 3.70 -1.45; Mo 12.88 1.24 -0.74; Mo 1.61 2.60 -0.74; Mo -2.57 8.04 -0.74; Mo 3.98 3.96 -0.74; Mo -0.21 9.40 -0.74; Mo 6.34 5.32 -0.74; Mo 2.16 10.76 -0.74; Mo 8.70 6.68 -0.74; Mo 4.52 12.12 -0.74; Mo -0.36 4.25 0.00; Mo 2.00 5.61 0.00; Mo -2.18 11.05 0.00; Mo 4.36 6.97 0.00; Mo 6.18 0.16 0.00; Mo 6.73 8.33 0.00; Mo 8.55 1.52 0.00; Mo -4.54 9.69 0.00; Mo 10.91 2.89 0.00"}, "layers": [{"copies": 1, "per_nm²": 0.6, "each_further_copy_eV": {"rev-vdW-DF2": 1.88, "r²SCAN+rVV10": 2.2, "optB88-vdW": 1.81, "RPBE": 4.36, "range": "2.55 eV, 100% of their mean size (0.39 eV without RPBE)", "signs": "agree"}, "in_rev-vdW-DF2": {"copies_by_their_bonds": {"C to 1 Mo; C to 2 Mo (×2); O to 2 Mo (×2)": 1}, "bonds_to_the_slab_Å": {"C–Mo": "2.27 to 2.49", "O–Mo": "2.06 to 2.19"}, "mean_bader_charge_e": -1.7, "work_function_eV": 4.28, "largest_move_of_a_slab_atom_Å": 0.18, "structure_Å": "C -3.87 -0.22 2.65; C -3.31 0.71 1.59; O -3.86 2.02 1.67; C -1.83 0.62 1.39; C -0.83 1.69 1.54; C 0.32 1.44 2.49; O -1.29 3.02 1.56"}}, {"copies": 2, "per_nm²": 1.2, "each_further_copy_eV": {"rev-vdW-DF2": 1.87, "r²SCAN+rVV10": 2.2, "optB88-vdW": 1.79, "RPBE": 4.37, "range": "2.58 eV, 101% of their mean size (0.41 eV without RPBE)", "signs": "agree"}, "mean_of_all_copies_eV": {"rev-vdW-DF2": 1.88, "r²SCAN+rVV10": 2.2, "optB88-vdW": 1.8, "RPBE": 4.37}, "in_rev-vdW-DF2": {"copies_by_their_bonds": {"C to 1 Mo; C to 2 Mo (×2); O to 2 Mo (×2)": 2}, "bonds_to_the_slab_Å": {"C–Mo": "2.27 to 2.49", "O–Mo": "2.06 to 2.19"}, "to_the_nearest_other_copy_Å": "4.55", "mean_bader_charge_e": -1.72, "work_function_eV": 4.11, "largest_move_of_a_slab_atom_Å": 0.18, "structure_Å": "C -3.87 -0.20 2.66; C -3.31 0.71 1.59; O -3.85 2.03 1.68; C -1.84 0.62 1.39; C -0.83 1.69 1.54; C 0.31 1.45 2.49; O -1.29 3.02 1.55; C -1.52 8.25 2.49; C -2.67 8.51 1.55; O -3.13 9.84 1.57; C -3.67 7.44 1.39; C -5.15 7.54 1.59; C -5.71 6.63 2.67; O -5.69 8.86 1.66"}}, {"copies": 3, "per_nm²": 1.8, "each_further_copy_eV": {"rev-vdW-DF2": 1.97, "r²SCAN+rVV10": 2.33, "optB88-vdW": 1.7, "RPBE": 4.14, "range": "2.44 eV, 96% of their mean size (0.63 eV without RPBE)", "signs": "agree"}, "mean_of_all_copies_eV": {"rev-vdW-DF2": 1.91, "r²SCAN+rVV10": 2.24, "optB88-vdW": 1.77, "RPBE": 4.29}, "in_rev-vdW-DF2": {"copies_by_their_bonds": {"C to 1 Mo; C to 2 Mo (×2); O to 2 Mo (×2)": 2, "O to 2 Mo (×2)": 1}, "bonds_to_the_slab_Å": {"C–Mo": "2.25 to 2.50", "O–Mo": "2.06 to 2.20"}, "to_the_nearest_other_copy_Å": "3.05 to 3.60", "mean_bader_charge_e": -1.47, "work_function_eV": 3.55, "largest_move_of_a_slab_atom_Å": 0.17, "structure_Å": "C -1.47 8.30 2.45; C -2.65 8.54 1.53; O -3.12 9.86 1.58; C -3.63 7.45 1.39; C -5.11 7.53 1.59; C -5.65 6.59 2.65; O -5.67 8.84 1.69; C 9.75 -0.25 2.64; C 10.31 0.68 1.58; O 9.77 1.99 1.67; C 11.79 0.58 1.38; C 12.78 1.66 1.53; C 13.95 1.40 2.45; O 12.29 2.98 1.62; C 3.87 7.72 3.62; C 2.88 6.84 2.94; O 3.13 6.59 1.67; C 1.76 6.32 3.59; C 0.74 5.53 3.04; C -0.38 5.00 3.87; O 0.72 5.22 1.76"}}, {"copies": 4, "per_nm²": 2.4, "each_further_copy_eV": {"rev-vdW-DF2": 2.1, "r²SCAN+rVV10": 2.45, "optB88-vdW": 1.82, "RPBE": 4.42, "range": "2.60 eV, 96% of their mean size (0.63 eV without RPBE)", "signs": "agree"}, "mean_of_all_copies_eV": {"rev-vdW-DF2": 1.95, "r²SCAN+rVV10": 2.29, "optB88-vdW": 1.78, "RPBE": 4.33}, "in_rev-vdW-DF2": {"copies_by_their_bonds": {"C to 1 Mo; C to 2 Mo (×2); O to 2 Mo (×2)": 2, "O to 2 Mo (×2)": 2}, "bonds_to_the_slab_Å": {"C–Mo": "2.25 to 2.56", "O–Mo": "2.06 to 2.20"}, "to_the_nearest_other_copy_Å": "2.87 to 3.02", "mean_bader_charge_e": -1.34, "work_function_eV": 3.15, "largest_move_of_a_slab_atom_Å": 0.17, "structure_Å": "C -1.48 8.27 2.42; C -2.66 8.51 1.52; O -3.18 9.82 1.62; C -3.64 7.42 1.37; C -5.12 7.51 1.58; C -5.65 6.59 2.66; O -5.69 8.82 1.68; C 9.86 -0.30 2.64; C 10.41 0.65 1.58; O 9.89 1.96 1.70; C 11.87 0.56 1.38; C 12.85 1.65 1.51; C 14.04 1.39 2.41; O 12.35 2.97 1.61; C 3.87 7.73 3.62; C 2.88 6.84 2.94; O 3.13 6.59 1.67; C 1.76 6.32 3.59; C 0.75 5.53 3.04; C -0.38 5.00 3.86; O 0.72 5.23 1.76; C 7.47 2.87 3.43; C 6.71 1.73 2.86; O 7.09 1.31 1.67; C 5.60 1.17 3.50; C 4.73 0.21 2.98; C 3.59 -0.33 3.77; O 4.85 -0.23 1.75"}}, {"copies": 5, "per_nm²": 3.0, "each_further_copy_eV": {"rev-vdW-DF2": 4.23, "r²SCAN+rVV10": 4.62, "optB88-vdW": 3.98, "RPBE": 7.55, "range": "3.57 eV, 70% of their mean size (0.64 eV without RPBE)", "signs": "agree"}, "mean_of_all_copies_eV": {"rev-vdW-DF2": 2.41, "r²SCAN+rVV10": 2.76, "optB88-vdW": 2.22, "RPBE": 4.97}, "in_rev-vdW-DF2": {"copies_by_their_bonds": {"C to 1 Mo; C to 2 Mo (×2); O to 2 Mo (×2)": 2, "O to 2 Mo (×2)": 2, "C to 1 Mo; O to 2 Mo; O to 3 Mo": 1}, "bonds_to_the_slab_Å": {"C–Mo": "2.24 to 2.47", "O–Mo": "2.08 to 2.38"}, "to_the_nearest_other_copy_Å": "2.66 to 2.90", "mean_bader_charge_e": -1.4, "work_function_eV": 3.11, "largest_move_of_a_slab_atom_Å": 0.18, "structure_Å": "C -1.89 8.18 2.79; C -2.72 8.50 1.57; O -3.20 9.83 1.62; C -3.72 7.42 1.27; C -5.18 7.56 1.58; C -5.66 6.70 2.72; O -5.67 8.89 1.67; C 9.93 0.24 2.97; C 10.33 0.90 1.67; O 9.86 2.23 1.66; C 11.78 0.67 1.32; C 12.83 1.71 1.49; C 13.94 1.40 2.46; O 12.35 3.03 1.59; C 4.69 5.25 3.65; C 3.39 5.26 2.91; O 3.47 5.50 1.64; C 2.18 5.03 3.59; C 0.89 5.04 3.06; C -0.30 4.79 3.94; O 0.64 5.28 1.79; C 7.50 2.86 3.46; C 6.72 1.73 2.87; O 7.12 1.29 1.70; C 5.58 1.21 3.49; C 4.70 0.26 2.96; C 3.51 -0.21 3.72; O 4.87 -0.24 1.76; C 5.37 9.30 3.67; C 4.54 8.92 2.47; O 5.19 8.04 1.66; C 3.29 9.38 2.25; C 2.26 9.08 1.22; C 0.92 9.02 1.92; O 2.44 7.75 0.64"}}, {"copies": 6, "per_nm²": 3.6, "each_further_copy_eV": {"rev-vdW-DF2": 3.94, "r²SCAN+rVV10": 4.23, "optB88-vdW": 3.81, "RPBE": 7.88, "range": "4.07 eV, 82% of their mean size (0.42 eV without RPBE)", "signs": "agree"}, "mean_of_all_copies_eV": {"rev-vdW-DF2": 2.66, "r²SCAN+rVV10": 3.0, "optB88-vdW": 2.49, "RPBE": 5.46}, "in_rev-vdW-DF2": {"copies_by_their_bonds": {"O to 2 Mo (×2)": 3, "C to 1 Mo (×2); C to 2 Mo; C to 3 Mo; H to 1 Mo; O to 2 Mo; O to 3 Mo": 3}, "bonds_to_the_slab_Å": {"C–Mo": "2.32 to 2.65", "H–Mo": "2.04", "O–Mo": "2.11 to 2.25"}, "to_the_nearest_other_copy_Å": "2.96", "mean_bader_charge_e": -1.39, "work_function_eV": 2.48, "largest_move_of_a_slab_atom_Å": 0.24, "structure_Å": "C 8.70 10.28 3.61; C 7.70 9.40 2.97; O 7.90 9.12 1.70; C 6.59 8.92 3.66; C 5.51 8.20 3.14; C 4.46 7.71 4.08; O 5.38 7.92 1.85; C 2.16 14.36 3.61; C 1.15 13.48 2.97; O 1.35 13.20 1.70; C 0.04 13.00 3.66; C -1.04 12.28 3.14; C -2.09 11.79 4.08; O -1.17 12.00 1.85; C 1.61 6.21 3.61; C 0.60 5.32 2.97; O 0.81 5.04 1.70; C -0.51 4.84 3.66; C -1.58 4.12 3.14; C -2.63 3.63 4.08; O -1.71 3.84 1.85; C 2.44 9.80 1.65; C 1.52 8.81 0.95; O 2.22 7.58 0.71; C 0.19 8.78 1.51; C -1.00 8.02 1.35; C -1.99 8.13 2.49; O -1.23 6.89 0.62; C 9.53 13.88 1.65; C 8.61 12.89 0.95; O 9.31 11.67 0.71; C 7.28 12.86 1.51; C 6.09 12.10 1.35; C 5.10 12.21 2.49; O 5.86 10.97 0.62; C 8.98 5.72 1.65; C 8.07 4.73 0.95; O 8.77 3.50 0.71; C 6.73 4.70 1.51; C 5.54 3.93 1.35; C 4.55 4.05 2.49; O 5.31 2.81 0.62"}}, {"copies": 7, "per_nm²": 4.2, "each_further_copy_eV": {"rev-vdW-DF2": 6.39, "r²SCAN+rVV10": 6.98, "optB88-vdW": 5.41, "RPBE": 8.96, "range": "3.55 eV, 51% of their mean size (1.57 eV without RPBE)", "signs": "agree"}, "mean_of_all_copies_eV": {"rev-vdW-DF2": 3.2, "r²SCAN+rVV10": 3.57, "optB88-vdW": 2.9, "RPBE": 5.96}, "in_rev-vdW-DF2": {"copies_by_their_bonds": {"O to 2 Mo (×2)": 3, "O to 1 Mo; O to 2 Mo": 2, "C to 1 Mo (×2); O to 2 Mo; O to 3 Mo": 1, "O to 1 Mo; O to 3 Mo": 1}, "bonds_to_the_slab_Å": {"C–Mo": "2.35 to 2.56", "O–Mo": "2.10 to 2.50"}, "to_the_nearest_other_copy_Å": "2.80 to 2.92", "mean_bader_charge_e": -1.0, "work_function_eV": 2.52, "largest_move_of_a_slab_atom_Å": 0.23, "structure_Å": "C 9.57 5.93 2.83; C 8.41 6.82 2.57; O 8.19 7.11 1.32; C 7.58 7.32 3.57; C 6.44 8.10 3.35; C 5.70 8.58 4.58; O 5.99 8.48 2.20; C 5.25 11.40 2.88; C 4.08 12.25 2.54; O 3.98 12.60 1.29; C 3.11 12.62 3.46; C 1.92 13.30 3.18; C 1.00 13.61 4.34; O 1.54 13.70 1.99; C 3.84 2.25 2.61; C 2.95 3.39 2.35; O 3.13 4.01 1.22; C 1.92 3.73 3.25; C 0.82 4.51 2.99; C -0.17 4.84 4.07; O 0.58 5.06 1.79; C 6.76 4.23 2.77; C 5.71 5.23 2.47; O 5.70 5.70 1.26; C 4.75 5.62 3.40; C 3.59 6.33 3.12; C 2.66 6.66 4.26; O 3.23 6.72 1.92; C -0.95 7.48 2.29; C -1.98 8.36 1.65; O -1.37 9.37 0.90; C -3.04 8.81 2.53; C -3.86 9.92 2.51; C -4.81 10.22 3.63; O -3.76 10.92 1.57; C 14.17 1.05 2.57; C 12.95 1.87 2.45; O 12.68 2.26 1.20; C 12.07 2.16 3.47; C 10.83 2.81 3.31; C 10.09 3.19 4.57; O 10.29 3.12 2.18; C 2.40 9.38 2.66; C 1.37 10.40 2.40; O 1.44 10.99 1.25; C 0.33 10.64 3.29; C -0.80 11.40 3.02; C -1.82 11.57 4.11; O -1.03 12.00 1.88"}}, {"copies": 8, "per_nm²": 4.8, "each_further_copy_eV": {"rev-vdW-DF2": 6.84, "r²SCAN+rVV10": 7.3, "optB88-vdW": 6.59, "RPBE": 10.12, "range": "3.53 eV, 46% of their mean size (0.71 eV without RPBE)", "signs": "agree"}, "mean_of_all_copies_eV": {"rev-vdW-DF2": 3.65, "r²SCAN+rVV10": 4.04, "optB88-vdW": 3.37, "RPBE": 6.48}, "in_rev-vdW-DF2": {"copies_by_their_bonds": {"O to 2 Mo (×2)": 3, "O to 1 Mo; O to 2 Mo": 3, "C to 1 Mo; H to 1 Mo (×2); O to 1 Mo": 1, "C to 1 Mo; O to 2 Mo; O to 3 Mo": 1}, "bonds_to_the_slab_Å": {"C–Mo": "2.28 to 2.59", "H–Mo": "2.16", "O–Mo": "2.08 to 2.51"}, "to_the_nearest_other_copy_Å": "2.66 to 2.83", "mean_bader_charge_e": -0.93, "work_function_eV": 2.99, "largest_move_of_a_slab_atom_Å": 0.28, "structure_Å": "C 8.95 6.50 1.83; C 8.16 7.40 2.71; O 7.37 8.25 2.09; C 8.29 7.29 4.09; C 7.54 7.94 5.12; C 7.73 7.42 6.54; O 6.74 8.89 4.95; C 4.39 10.39 2.77; C 3.59 11.59 2.41; O 3.72 12.13 1.24; C 2.69 12.12 3.34; C 1.73 13.09 3.11; C 0.96 13.57 4.31; O 1.43 13.62 1.94; C 4.34 2.78 2.54; C 3.54 4.00 2.43; O 3.45 4.48 1.22; C 2.82 4.57 3.47; C 1.77 5.48 3.29; C 1.08 6.02 4.52; O 1.33 5.86 2.14; C 7.19 4.33 2.87; C 6.18 5.39 2.55; O 5.95 5.68 1.30; C 5.52 6.05 3.57; C 4.53 7.01 3.38; C 3.99 7.67 4.62; O 4.06 7.36 2.23; C -1.20 7.21 1.86; C -2.05 8.36 1.48; O -1.28 9.41 0.90; C -2.85 8.81 2.62; C -3.58 9.94 2.73; C -4.37 10.25 3.96; O -3.71 10.81 1.67; C 13.09 -0.45 2.30; C 12.25 0.76 2.34; O 12.22 1.45 1.22; C 11.50 1.15 3.42; C 10.50 2.14 3.39; C 9.93 2.50 4.75; O 10.02 2.70 2.33; C 1.56 8.78 2.29; C 0.91 10.08 2.25; O 1.19 10.82 1.20; C 0.00 10.50 3.21; C -0.92 11.53 3.06; C -1.79 11.90 4.22; O -1.12 12.19 1.93; C 1.52 1.64 3.31; C 0.70 2.70 2.65; O 0.90 2.96 1.39; C -0.21 3.41 3.44; C -1.26 4.19 3.00; C -2.10 4.95 3.99; O -1.58 4.32 1.72"}}, {"copies": 9, "per_nm²": 5.4, "each_further_copy_eV": {"rev-vdW-DF2": 8.89, "r²SCAN+rVV10": 9.34, "optB88-vdW": 8.81, "RPBE": 12.66, "range": "3.85 eV, 39% of their mean size (0.53 eV without RPBE)", "signs": "agree"}, "mean_of_all_copies_eV": {"rev-vdW-DF2": 4.23, "r²SCAN+rVV10": 4.63, "optB88-vdW": 3.97, "RPBE": 7.16}, "in_rev-vdW-DF2": {"copies_by_their_bonds": {"O to 1 Mo (×2)": 2, "O to 1 Mo": 2, "O to 1 Mo; O to 2 Mo": 1, "O to 1 Mo; O to 3 Mo": 1, "C to 1 Mo (×3); C to 2 Mo; H to 1 Mo; O to 2 Mo; O to 3 Mo": 1, "O to 2 Mo (×2)": 1, "C to 1 Mo (×3); C to 3 Mo; H to 1 Mo (×2); O to 3 Mo (×2)": 1}, "bonds_to_the_slab_Å": {"C–Mo": "2.29 to 2.65", "H–Mo": "2.09 to 2.14", "O–Mo": "2.04 to 2.49"}, "to_the_nearest_other_copy_Å": "2.52 to 2.81", "mean_bader_charge_e": -0.97, "work_function_eV": 2.87, "largest_move_of_a_slab_atom_Å": 0.38, "structure_Å": "C 9.57 -1.02 4.07; C 9.07 0.11 3.20; O 9.18 0.05 1.92; C 8.56 1.23 3.87; C 8.21 2.42 3.24; C 8.10 3.65 4.09; O 8.05 2.55 1.97; C 3.08 1.17 2.24; C 3.15 2.62 2.11; O 3.05 3.03 0.87; C 3.23 3.44 3.22; C 2.91 4.80 3.18; C 2.53 5.53 4.45; O 2.82 5.41 2.06; C 0.84 1.88 4.43; C 0.36 2.95 3.44; O 0.41 2.80 2.18; C -0.20 4.06 4.08; C -0.84 5.10 3.42; C -1.59 6.08 4.29; O -0.84 5.26 2.15; C 13.43 -0.26 2.16; C 12.27 0.63 2.19; O 11.82 1.04 1.01; C 11.78 1.13 3.38; C 11.11 2.34 3.53; C 10.93 2.83 4.96; O 10.76 3.08 2.53; C 5.72 4.43 1.99; C 5.52 5.67 2.80; O 5.37 6.74 2.11; C 5.47 5.62 4.20; C 5.12 6.67 5.12; C 5.26 6.35 6.60; O 4.69 7.81 4.81; C -4.91 5.49 1.56; C -3.63 5.85 0.93; O -2.76 4.83 0.57; C -3.07 7.06 1.48; C -1.87 7.74 1.40; C -1.53 8.69 2.49; O -0.98 7.57 0.39; C 7.49 7.91 3.93; C 8.22 8.88 3.08; O 8.11 8.81 1.77; C 9.08 9.77 3.70; C 10.05 10.55 3.10; C 11.08 11.08 4.03; O 10.18 10.68 1.79; C -0.43 13.70 4.37; C 0.12 12.47 3.68; O 0.12 12.44 2.38; C 0.43 11.42 4.55; C 0.92 10.14 4.19; C 1.19 9.13 5.30; O 1.19 9.84 3.01; C 1.18 7.34 1.97; C 2.16 8.01 1.09; O 1.53 8.98 0.25; C 3.37 8.41 1.70; C 4.28 9.34 1.17; C 5.39 9.86 2.00; O 3.86 10.29 0.24"}}], "denser_layers": "The search stopped once further copies bound over 3.5 eV more weakly than a lone one on PET-MAD. Beyond 6 in the cell further copies bind over 3.5 eV more weakly than a lone one in rev-vdW-DF2, so those rows are forced packings. A real layer may saturate well before that.", "run_times": ["a search for a fragment's layers with the learned potential PET-MAD (225 atoms): 10,186 s on 16 vCPUs (AMD EPYC).", "anneals by molecular dynamics, and relaxations with a learned potential, and not DFT, 9 runs (113 to 225 atoms): 88 to 163 s each on one shared H100.", "relaxations with a learned potential, and not DFT, 9 runs (113 to 225 atoms): 2 to 8 s each on one shared H100.", "rev-vdW-DF2 relaxation of a slab in our DFT code, 36 runs (99 to 225 atoms): 82 to 1,449 s each on 16 vCPUs (AMD EPYC).", "rev-vdW-DF2 single point on a slab in our DFT code, with a search for lower electronic states, 11 runs (99 to 225 atoms): 82 to 1,704 s each on 16 vCPUs (AMD EPYC).", "r²SCAN+rVV10 single point on a slab in our DFT code, with a search for lower electronic states, 10 runs (99 to 225 atoms): 251 to 530 s each on 16 vCPUs (AMD EPYC).", "optB88-vdW single point on a slab in our DFT code, with a search for lower electronic states, 10 runs (99 to 225 atoms): 83 to 150 s each on 16 vCPUs (AMD EPYC).", "RPBE single point on a slab in our DFT code, with a search for lower electronic states, 10 runs (99 to 225 atoms): 45 to 124 s each on 16 vCPUs (AMD EPYC)."]}